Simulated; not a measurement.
{"formula": "BeI2", "space_group": "Ibam", "property": "point defect", "of": {"defect": "F on I's site"}, "method": {"name": "DD-RSH-CAM supercell at one k-point, with the atoms held where r²SCAN+rVV10 left them after a search in PBEsol, and corrected for its size", "program": "VASP 6.6.1, with our DFT code for the band gap and the permittivities, and pydefect 0.10.1 for the correction"}, "notes": ["Charges from +2 to −2 were calculated, in a supercell of 48 atoms whose images lie 12.0 Å apart. There, at one mean-value k-point, away from Γ, VASP relaxed 18 defect structures with PBEsol, and then, with r²SCAN+rVV10, the best at each charge that the defect held. A relaxation stops, often at its first step in the second functional, once it is predicted to gain under 4 meV more in the first or 8 meV in the second, and that gain is counted. One that runs out of steps may have up to 50 meV left. The size correction (after Kumagai and Oba) uses a static permittivity of 4.0 to 6.1 by axis.", "VASP then ran DD-RSH-CAM on four of the defect's structures and on the perfect cell, with the atoms held. Those are the states that were stable in r²SCAN or might become so, and the hybrid hasn't tested any other charge. The valence-band top is the perfect cell's highest level, moved by r²SCAN's step from its k-point to the true top, and the gap of 5.9 eV is DD-RSH-CAM's by our DFT code. These values leave out spin–orbit coupling, which narrows the ground state's gap by 0.34 eV. DD-RSH-CAM's share of exact exchange falls from 100% at short range to 27% at long range, which is the inverse of the crystal's electronic permittivity, and is half way between at 0.4 Å.", "An electron that might trap itself beside it wasn't sought. Only the nearest neighbours are listed, so longer bonds may be left out.", "The remaining notes are on the crystal's structure and ground state.", "A real form can lie above another if it is made at high pressure or temperature. DFT can also misrank two forms, as r²SCAN puts rutile above anatase, and hcp Co above bcc.", "The gap of a halide in r²SCAN+rVV10 is typically 25 to 35% too narrow, by our tests.", "With spin–orbit coupling a gap in r²SCAN+rVV10 is usually too narrow, so it needn't be nearer the real one than the gap without."], "caution": "Some of these results are doubtful; see the notes after them.", "structure": {"cell": {"a": 5.985, "b": 11.329, "c": 6.01}, "sites": [["Be", "4a", 0, 0, 0.25], ["I", "8j", 0.224, 0.1186, 0]], "relaxed_in": "r²SCAN+rVV10", "starting_structure": "a measured one from the Crystallography Open Database"}, "values": {"host_band_gap_eV": 5.88, "stable_charges": null, "transition_levels": [{"charges": "+1/0", "above_valence_band_eV": null, "below_conduction_band_eV": null}, {"charges": "0/-2", "above_valence_band_eV": 5.18, "below_conduction_band_eV": 0.71}]}, "ground_state": {"method": "r²SCAN+rVV10", "program": "our DFT code", "energy_above_hull_meV_per_atom": 13, "magnetic_order": "none"}, "notes_on_the_results": {"notes": ["The study in r²SCAN has these doubts. A hole traps itself beside it by 0.31 eV, and in the perfect crystal by 0.20 eV, so the defect hardly binds it, and the energy and levels at a charge of +1 aren't counted. The hybrid ran only on its structures, so a level beside a charge of +1 isn't settled here either.", "As the Fermi level rises through the gap, the defect's charge seems to go from +1 to 0, then −2. (+1/0) isn't settled, and came out 0.43 eV above the valence-band top and 5.45 eV below the conduction-band bottom. (0/−2) lies 5.18 eV above the valence-band top and 0.71 eV below the conduction-band bottom. It takes more than one electron at once (negative U), and there the charge −1 lies 0.77 eV higher.", "Counting from the valence-band top, the study from r²SCAN+rVV10's energies, in HSE06's gap of 4.8 eV, has (+1/0) at 0.31 eV; (0/−2) at 4.37 eV. That puts (+1/0) 4.47 eV and (0/−2) 0.41 eV below HSE06's conduction-band bottom. That study's energy at a charge of +1 isn't plain r²SCAN's, whose self-interaction tends to spread a carrier. The trapped hole's energy is taken from its orbital, as calculated in the same structure without that carrier. Not all of that study's levels are settled.", "At a charge of 0, it has 2 Be at 1.59 Å, where I had 2 Be at 2.42 Å, and lies 1.2 Å off the site. At a charge of +1, with one unpaired electron and 84% of the atoms' spin on two I, it has 2 Be at 1.58 Å, where I had 2 Be at 2.42 Å, and lies 1.2 Å off the site. At a charge of −2, it has 1 Be at 1.41 Å, where I had 2 Be at 2.42 Å (of which 1 Be is now 3.46 Å away), and lies 1.2 Å off the site, and one Be atom has moved 2.1 Å towards the defect's site.", "At a charge of −2, DD-RSH-CAM leaves a force of 1.3 eV/Å, net of any in the perfect cell, on an atom, so that state might gain up to some tenths of an eV by relaxing. With self-interaction taken out, the study in r²SCAN traps a hole 0.31 eV from the valence-band top, at a charge of +1. Methods can differ by half an eV or more on such a carrier, even on one structure.", "The remaining notes are on the crystal's structure and ground state.", "The crystal lies 13 meV per atom above another structure of this formula, a measured one (COD 1526855) in space group I4_1/acd."], "on_the_method": {"known_error": "This sort of defect wasn't checked systematically, but donors' levels deeper than 0.1 eV were 0.4 eV from measured ones on average, and anion vacancies' 0.2 eV."}}, "run_times": {"this_property": ["Our DFT code, r²SCAN DFPT permittivity and Born charges with their ground state (6 atoms, 48 k-points, further k-points of its own for the field's response): 19 s on 4 vCPUs (AMD EPYC).", "Our DFT code, RPA@r²SCAN dielectric matrix at one q-point with its ground state (6 atoms, 4 k-points, 850 empty bands, 150 eV screening cutoff): 13 s on 16 vCPUs (Intel Xeon).", "Our DFT code, DD-RSH-CAM single point (6 atoms, 32 k-points): 23 s on 16 vCPUs (Intel Xeon).", "Our DFT code, DD-RSH-CAM's screened stand-in single point with band energies (6 atoms, 32 k-points, bands at 4 k-points): 53 s on 16 vCPUs (Intel Xeon).", "Our DFT code, r²SCAN single point, 2 runs (6 atoms): 6 s (48 k-points) and 10 s (200 k-points) on 4 vCPUs (AMD EPYC).", "Our DFT code, r²SCAN single point with band energies, 3 runs (6 atoms, 48 k-points): from 6 s (bands at 11 k-points) to 11 s (bands at 77 k-points) on 4 vCPUs (AMD EPYC), summing to 24 s.", "Our DFT code, HSE06 single point with band energies (6 atoms, 32 k-points, bands at 4 k-points): 47 s on 16 vCPUs (Intel Xeon).", "Our DFT code, r²SCAN single point with band energies (6 atoms, 5×5×5 k-mesh, bands at 4 k-points): 6 s on 4 vCPUs (Intel Xeon).", "Our DFT code, r²SCAN DFPT Γ-point phonons, permittivity and Born charges with their ground state (6 atoms, 48 k-points, further k-points of its own for the field's response): 17 s on 16 vCPUs (Intel Xeon).", "pydefect, finite-size charge corrections, 21 runs: 2 to 3 s each on 4 vCPUs (AMD EPYC), summing to 51 s.", "Its runs, timed or not, include those on the perfect crystal, and the semilocal search for the defect's structures."]}}